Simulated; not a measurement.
{"formula": "Mg17GaAl11", "space_group": "Cm", "property": "electric field gradients and quadrupole couplings", "method": {"name": "r²SCAN", "program": "dft", "known_error": "In our tests on 74 crystals, 83 quadrupole couplings of various elements lay typically 10% from the measured ones, and within 25% four times in five, though small ones can be far off."}, "notes": ["The gradients are for atoms at rest. Vzz is the tensor's principal value of largest size. A coupling is the size of eQVzz/h, for the isotope's tabulated quadrupole moment Q (Stone, IAEA, INDC(NDS)-0833, 2021). A site's number counts its element's sites in the structure's order."], "caution": "Some of these results are doubtful; see the notes after them.", "values": {"sites": {"Mg1": {"Vzz_1e21_V_per_m2": 0.16, "asymmetry": 0.28, "isotope": "25Mg", "quadrupole_coupling_size_MHz": 0.786, "highest_NQR_line_MHz": 0.232}, "Mg2": {"Vzz_1e21_V_per_m2": 0.13, "asymmetry": 0.43, "isotope": "25Mg", "quadrupole_coupling_size_MHz": 0.637, "highest_NQR_line_MHz": 0.185}, "Mg3": {"Vzz_1e21_V_per_m2": 0.38, "asymmetry": 0.39, "isotope": "25Mg", "quadrupole_coupling_size_MHz": 1.85, "highest_NQR_line_MHz": 0.538}, "Mg4": {"Vzz_1e21_V_per_m2": 0.21, "asymmetry": 0.2, "isotope": "25Mg", "quadrupole_coupling_size_MHz": 1.03, "highest_NQR_line_MHz": 0.306}, "Mg5": {"Vzz_1e21_V_per_m2": 0.46, "asymmetry": 0.83, "isotope": "25Mg", "quadrupole_coupling_size_MHz": 2.22, "highest_NQR_line_MHz": 0.604}, "Mg6": {"Vzz_1e21_V_per_m2": 0.47, "asymmetry": 0.83, "isotope": "25Mg", "quadrupole_coupling_size_MHz": 2.24, "highest_NQR_line_MHz": 0.609}, "Mg7": {"Vzz_1e21_V_per_m2": 0.56, "asymmetry": 0.71, "isotope": "25Mg", "quadrupole_coupling_size_MHz": 2.67, "highest_NQR_line_MHz": 0.741}, "Mg8": {"Vzz_1e21_V_per_m2": 0.48, "asymmetry": 0.71, "isotope": "25Mg", "quadrupole_coupling_size_MHz": 2.29, "highest_NQR_line_MHz": 0.637}, "Mg9": {"Vzz_1e21_V_per_m2": 0.18, "asymmetry": 0.94, "isotope": "25Mg", "quadrupole_coupling_size_MHz": 0.858, "highest_NQR_line_MHz": 0.229}, "Mg10": {"Vzz_1e21_V_per_m2": 0.45, "asymmetry": 0.7, "isotope": "25Mg", "quadrupole_coupling_size_MHz": 2.15, "highest_NQR_line_MHz": 0.599}, "Mg11": {"Vzz_1e21_V_per_m2": 0.46, "asymmetry": 0.68, "isotope": "25Mg", "quadrupole_coupling_size_MHz": 2.22, "highest_NQR_line_MHz": 0.619}, "Ga": {"Vzz_1e21_V_per_m2": -0.88, "asymmetry": 0.18, "isotope": "69Ga", "quadrupole_coupling_size_MHz": 3.65, "highest_NQR_line_MHz": 1.84}, "Al1": {"Vzz_1e21_V_per_m2": 0.33, "asymmetry": 0.82, "Vzz_axis": "at 13° to its shortest bond (to Ga)", "isotope": "27Al", "quadrupole_coupling_size_MHz": 1.17, "highest_NQR_line_MHz": 0.318}, "Al2": {"Vzz_1e21_V_per_m2": -0.21, "asymmetry": 0.22, "Vzz_axis": "at 59° to its shortest bond (to Al)", "isotope": "27Al", "quadrupole_coupling_size_MHz": 0.728, "highest_NQR_line_MHz": 0.216}, "Al3": {"Vzz_1e21_V_per_m2": -0.26, "asymmetry": 0.07, "Vzz_axis": "at 58° to its shortest bond (to Al)", "isotope": "27Al", "quadrupole_coupling_size_MHz": 0.935, "highest_NQR_line_MHz": 0.28}, "Al4": {"Vzz_1e21_V_per_m2": 0.5, "asymmetry": 0.58, "Vzz_axis": "towards a neighbouring Ga", "isotope": "27Al", "quadrupole_coupling_size_MHz": 1.78, "highest_NQR_line_MHz": 0.504}, "Al5": {"Vzz_1e21_V_per_m2": -0.27, "asymmetry": 0.15, "Vzz_axis": "towards a neighbouring Mg", "isotope": "27Al", "quadrupole_coupling_size_MHz": 0.957, "highest_NQR_line_MHz": 0.286}, "Al6": {"Vzz_1e21_V_per_m2": -0.22, "asymmetry": 0.46, "Vzz_axis": "at 56° to its shortest bond (to Al)", "isotope": "27Al", "quadrupole_coupling_size_MHz": 0.792, "highest_NQR_line_MHz": 0.229}}}, "structure": {"cell": {"a": 10.451, "b": 14.769, "c": 9.056, "beta": 125.29}, "sites": [["Mg", "2a", 0, 0, 0], ["Mg", "2a", 0.0004, 0, 0.3446], ["Mg", "2a", 0.3174, 0, 0.0594], ["Mg", "2a", 0.3433, 0, 0.6863], ["Mg", "2a", 0.6037, 0, 0.6332], ["Mg", "4b", 0.0153, 0.3015, 0.6621], ["Mg", "4b", 0.0412, 0.3563, 0.3464], ["Mg", "4b", 0.1993, 0.1989, 0.0291], ["Mg", "4b", 0.3276, 0.327, 0.3456], ["Mg", "4b", 0.3423, 0.3421, 0.7424], ["Mg", "4b", 0.4453, 0.1572, 0.9481], ["Ga", "2a", 0.6307, 0, 0.1636], ["Al", "2a", 0.8127, 0, 0.5235], ["Al", "4b", 0.0927, 0.0927, 0.7114], ["Al", "4b", 0.1841, 0.1833, 0.531], ["Al", "4b", 0.2262, 0.4075, 0.9795], ["Al", "4b", 0.2764, 0.0907, 0.3443], ["Al", "4b", 0.4979, 0.3164, 0.1597]], "relaxed_in": "r²SCAN", "starting_structure": "a calculated one from the Materials Project"}, "ground_state": {"method": "r²SCAN", "program": "dft", "energy_above_hull_meV_per_atom": 5, "magnetic_order": "none"}, "notes_on_the_results": {"notes": ["At Al1, a coarser mesh of k-points changes the gradient by 5%.", "At Al2, a coarser mesh of k-points changes the gradient by 10%.", "At Al3, a coarser mesh of k-points changes the gradient by 6%.", "At Al4, a coarser mesh of k-points changes the gradient by 7%.", "At Al5, a coarser mesh of k-points changes the gradient by 16%.", "At Al6, a coarser mesh of k-points changes the gradient by 10%.", "By Löwdin's projections, Al1's p orbital along the axis of Vzz holds 0.86 electrons, and the two across it 1.09 each on average; Al4's p orbital along the axis of Vzz holds 0.93 electrons, and the two across it 1.06 each on average; Al5's p orbital along the axis of Vzz holds 1.13 electrons, and the two across it 0.98 each on average. These counts move charge from anions to cations, so they compare only between sites with like neighbours, and to about 0.03 electron. In our tests such counts followed large changes of a gradient, but not always those of about 10%.", "At Mg1, Mg2, Mg3, Mg4, Mg5, Mg6, Mg7, Mg8, Mg9, Mg10, Mg11 and Ga, a coarser mesh of k-points may change the gradient by up to a quarter, or by 0.04 × 10²¹ V/m² where it is small.", "Where the asymmetry is near 1, Vzz's sign and axis say little."]}, "run_times": {"this_property": ["r²SCAN single point with electric field gradients, 2 runs (29 atoms): 20 s (96 k-points) and 36 s (192 k-points) on 16 vCPUs (AMD EPYC).", "r²SCAN single point (29 atoms, 180 k-points): 36 s on 16 vCPUs (AMD EPYC).", "Together these used 25 vCPU-minutes."]}}